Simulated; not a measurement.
{"series": "Mo(PF3)4*, on the clean faces of conductors", "what_changes": "the face", "about": "These values are gathered from the members' own records, and the series may have further members that aren't given here. A pair of members is compared in the methods that have both. The methods disagree on it if two put it in opposite orders, each by more than any stated margin, and it's otherwise too close to tell if one is within that margin. Signs are counted likewise. A percentage is null where the mean size is within the margin. Agreement between methods doesn't show that they're right.", "quantities": [{"quantity": "the energy of Mo(solid) + 12 HF(g) + 4 PH3(g) → Mo(PF3)4* + 12 H2(g), in eV", "methods_and_checks": ["Plane-wave PAW DFT. rev-vdW-DF2 made the structures and vibrations, from starts that learned potentials proposed, and r²SCAN+rVV10, optB88-vdW and RPBE are single points on those structures. optB88-vdW is close kin to rev-vdW-DF2, so their agreement shows little, and RPBE has no dispersion, so it binds large fragments too weakly. A star marks what is adsorbed. Each fragment is alone in its cell on a clean face, where a film that grows is crowded and rough. Energies are electronic, with no zero-point energy unless they say so. Against 9 binding energies of H, O and small molecules on Ru, Rh and Ir, derived from measurements, the mean absolute error was 0.33 eV (29% of the mean size) in rev-vdW-DF2, 0.49 (43%) in r²SCAN+rVV10, 0.33 (29%) in optB88-vdW and 0.29 (25%) in RPBE. In rev-vdW-DF2, all of them were too strong. RPBE's error is mostly that of NH₃ and two alkanes, which it binds too weakly or not at all. In rev-vdW-DF2, 7 differences between them of over 0.2 eV (0.61 on average) were 25% off, and 100% had the right sign. So rev-vdW-DF2 missed our pass mark (0.2 eV and 25%, with differences under 50% off and 85% right in sign). Trends between faces are barely tested. No measured case had a halogen, a precursor or a large ligand, or was on Mo or a compound. In all 26 whole reactions that were checked against tabulated enthalpies (of metal halides, carbonyls and RuO₄), all four methods put the way from the gaseous precursor to the film too far uphill, by a mean 1.6 to 1.9 eV a molecule (47% to 57% of the mean size). Their spread doesn't show this error, and how it's shared among the steps is unknown."], "members": [{"member": "Mo(110)", "rev-vdW-DF2": -9.65, "r²SCAN+rVV10": -10.91, "optB88-vdW": -10.34, "RPBE": -5.53}, {"member": "Mo₃Si(110)", "rev-vdW-DF2": -9.08, "r²SCAN+rVV10": -10.17, "optB88-vdW": -9.76, "RPBE": -5.28}, {"member": "Mo₅Si₃(110)", "note": "In DFT 1 of its 4 starts didn't stay whole, and the lowest of those became Mo(PF3)3* + PF3*, so this minimum may be a high and short-lived one, whose energy is no guide to how strongly the face binds it.", "rev-vdW-DF2": -8.77, "r²SCAN+rVV10": -9.81, "optB88-vdW": -9.53, "RPBE": -5.22}, {"member": "hexagonal MoSi₂(10-11)", "rev-vdW-DF2": -8.32, "r²SCAN+rVV10": -9.51, "optB88-vdW": -8.98, "RPBE": -4.68}, {"member": "tetragonal MoSi₂(110)", "rev-vdW-DF2": -9.41, "r²SCAN+rVV10": -10.53, "optB88-vdW": -10.08, "RPBE": -5.26}, {"member": "tetragonal MoSi₂(112)", "note": "It moves distant atoms of the slab by up to 0.44 Å, so its energy may include a change of the face itself.", "rev-vdW-DF2": -8.62, "r²SCAN+rVV10": -9.73, "optB88-vdW": -9.33, "RPBE": -4.85}, {"member": "β-Mo₂N(001)", "note": "In DFT 1 of its 4 starts didn't stay whole, and the lowest of those became Mo(PF3)3* + PF3*, so this minimum may be a high and short-lived one, whose energy is no guide to how strongly the face binds it.", "rev-vdW-DF2": -10.0, "r²SCAN+rVV10": -11.41, "optB88-vdW": -10.75, "RPBE": -5.88}], "agreement": {"margin": 0.05, "all methods but RPBE": {"on_each_member's_sign": {"agree": 7, "disagree": 0}, "on_each_pair's_order": {"agree": 21, "disagree": 0}}, "all methods": {"on_each_member's_sign": {"agree": 7, "disagree": 0}, "on_each_pair's_order": {"agree": 19, "disagree": 0, "too_close_to_tell": 2}}, "r²SCAN+rVV10 against rev-vdW-DF2": {"on_each_member's_sign": {"agree": 7, "disagree": 0}, "on_each_pair's_order": {"agree": 21, "disagree": 0}, "mean_difference": -1.17, "mean_absolute_difference_as_percent_of_the_mean_size": 12.9, "mean_absolute_difference_in_changes_between_members_as_percent_of_their_mean_size": 19.8}, "optB88-vdW against rev-vdW-DF2": {"on_each_member's_sign": {"agree": 7, "disagree": 0}, "on_each_pair's_order": {"agree": 21, "disagree": 0}, "mean_difference": -0.703, "mean_absolute_difference_as_percent_of_the_mean_size": 7.7, "mean_absolute_difference_in_changes_between_members_as_percent_of_their_mean_size": 6.3}, "RPBE against rev-vdW-DF2": {"on_each_member's_sign": {"agree": 7, "disagree": 0}, "on_each_pair's_order": {"agree": 19, "disagree": 0, "too_close_to_tell": 2}, "mean_difference": 3.88, "mean_absolute_difference_as_percent_of_the_mean_size": 42.5, "mean_absolute_difference_in_changes_between_members_as_percent_of_their_mean_size": 40.2}}}]}